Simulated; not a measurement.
{"formula": "C8H10KNO6S", "space_group": "P-1", "property": "band gap", "method": {"name": "HSE06, without phonons or spin–orbit coupling, but for the values that name the coupling", "program": "dft"}, "notes": ["HSE06's band edges were sought on its k-mesh, at points where the ground state's bands lie at or near their edges, and where its own levels pointed to a narrower gap. So a place that symmetry doesn't fix is usually taken from those bands, and is only rough.", "Coordinates of k are in the reciprocal axes of the conventional cell."], "structure": {"cell": {"a": 6.724, "b": 6.882, "c": 12.021, "alpha": 88.08, "beta": 81.43, "gamma": 78.88}, "sites": [["K", "2i", 0.2042, 0.2073, 0.0529], ["C", "2i", 0.1007, 0.6392, 0.3375], ["C", "2i", 0.1075, 0.7026, 0.4448], ["C", "2i", 0.2792, 0.6059, 0.2605], ["C", "2i", 0.2925, 0.7319, 0.4755], ["C", "2i", 0.3809, 0.8878, 0.7589], ["C", "2i", 0.4399, 0.8317, 0.6372], ["C", "2i", 0.4639, 0.633, 0.2895], ["C", "2i", 0.4715, 0.6954, 0.3972], ["O", "2i", 0.0429, 0.8433, 0.1031], ["O", "2i", 0.1133, 0.1249, 0.2794], ["O", "2i", 0.2095, 0.591, 0.9636], ["O", "2i", 0.2729, 0.5383, 0.1532], ["O", "2i", 0.3809, 0.1853, 0.4101], ["O", "2i", 0.4065, 0.8064, 0.0408], ["N", "2i", 0.285, 0.7967, 0.5854], ["H", "2i", 0.0316, 0.2705, 0.4949], ["H", "2i", 0.0411, 0.3851, 0.6873], ["H", "2i", 0.1276, -0.0166, 0.2709], ["H", "2i", 0.1429, 0.8184, 0.6333], ["H", "2i", 0.216, 0.1419, 0.3281], ["H", "2i", 0.2172, 0.9402, 0.7823], ["H", "2i", 0.4263, 0.7573, 0.8102], ["H", "2i", 0.3862, 0.2828, 0.5787], ["H", "2i", 0.3996, 0.3957, 0.7728], ["H", "2i", 0.4637, 1.0012, 0.7779], ["S", "2i", 0.2306, 0.7097, 0.0567]], "relaxed_in": "r²SCAN+rVV10", "starting_structure": "a measured one from the Crystallography Open Database"}, "values": {"band_gap_eV": 4.65, "gap_type": "indirect", "valence_top_at": "zone-boundary point k = (0.5, 0, 0)", "conduction_bottom_at": "near k = (0.09, 0.49, −0.32)", "least_direct_gap_eV": 4.72, "least_direct_gap_at": "near k = (−0.12, 0.46, 0.27)", "band_gap_with_spin_orbit_eV": 4.65}, "ground_state": {"method": "r²SCAN+rVV10", "program": "dft", "energy_above_hull_meV_per_atom": 157, "band_gap_eV": 3.86, "magnetic_order": "none"}, "notes_on_the_results": {"notes": ["Spin–orbit coupling doesn't change the gap in r²SCAN on this structure, and so is taken not to change HSE06's."], "on_the_method": {"known_error": "In our tests on crystals other than halides to which it gave 4 to 6 eV, HSE06 missed 14 measured band gaps by 0.4 eV on average, nearly always too narrow, and 28 edges of absorption by as much, either way."}}, "run_times": {"this_property": ["HSE06 single point with band energies (54 atoms, 12 k-points, bands at 8 k-points): 55 s on 16 vCPUs (AMD EPYC).", "r²SCAN single point, 2 runs (54 atoms): 12 s (24 k-points) and 28 s (90 k-points) on 16 vCPUs (AMD EPYC).", "r²SCAN single point with band energies, 3 runs (54 atoms, 24 k-points): from 12 s (bands at 15 k-points) to 55 s (bands at 105 k-points) on 16 vCPUs (AMD EPYC), summing to 83 s.", "r²SCAN+SOC single point with band energies (54 atoms, 24 k-points, with a search for the band edges over many further k-points): 40 s on 16 vCPUs (AMD EPYC).", "Together these used 58 vCPU-minutes.", "Of these, the runs added for a study of the band edges with spin–orbit coupling (methods run: r²SCAN, r²SCAN+SOC) used 43 vCPU-minutes.", "A calculation may also rest on runs that weren't added for it."]}}